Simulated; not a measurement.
{"material": "amorphous La₀.₇Ti₀.₃O₁.₄₁N₀.₁₆ on GaN", "family": "amorphous insulators on GaN and silicon carbide", "design": {"channel": "GaN", "host": "La", "guest": "Ti", "share": 0.3, "nitrogen": 0.1}, "what": "one periodic stack of amorphous La₀.₇Ti₀.₃O₁.₄₁N₀.₁₆ and GaN(0001), with two interfaces", "formula": "Ga120La27Ti12H18N127O63", "method": "Quenched from the melt with the learned potential PET-MAD, and partly relaxed in r²SCAN with the channel's inner planes held. The barriers use this stack's line-up, HSE06 edges for the channel, and dielectric-dependent PBE0 edges for the vibrating glass. The channel is two mirrored halves, whose backs are capped with hydrogen and face each other across a gap.", "check_against_measurements": {"summary": "Barriers for holes were compared with 18 photoemission values from three groups, mostly of simple oxides on GaN. A change of insulator within one group's values was 0.63 eV off, against 1.03 eV for predicting no change, but among the metal oxides alone it was hardly better than predicting no change. Barriers for electrons failed the same check (1.6 eV off, no better than no change), and oxynitrides, the interface's own dipole and the other properties are unchecked.", "properties": {"barrier for holes": {"bar": "missed, with an error in a change of 0.63 eV, where 0.5 was allowed and predicting no change gives 1.03", "least_change_taken_as_resolved": "0.65 eV"}}, "failed": {"barrier for electrons": "an error in a change of 1.63 eV, against a bar of 0.50 and 1.60 for predicting no change"}}, "known_limit": "Against 12 measured cases on GaN and SiC, ten of this method's conduction edges were within about 0.8 eV, as often high as low. MgO's was about 3 eV too low, and that of an oxide of Al and Ti 1.5 eV too high. So a change in the barrier for electrons between insulators was no better than predicting none.", "caveats": ["By our own rule, a cell is partly crystallised if its cations' strongest Bragg peak is over half a perfect crystal's. Glassy ones have 0.15 to 0.4 of it, and some lie between.", "The hybrid's gaps of these glasses can miss those of real films by about 2 eV either way. Silica's is 9.9 eV against a measured 8.9 (Afanas'ev and Stesmans, 2000), and MgO's barriers on GaN are 2.3 eV for holes and 0.1 for electrons, against a measured 1.2 and 2.8 (Supardan and colleagues, 2019)."], "against_photoemission": "This very pair wasn't compared. In the check's La₂O₃ on GaN, the barrier for holes is 0.97 eV below one group's measured value. Nitrogen moves the valence edge, and this design may miss by another amount.", "quench_ps": 13.8, "partly_crystallised": false, "strongest_bragg_peak_of_the_cations": 0.227, "barriers_ev": {"electrons": 1.417, "holes": 0.259}, "r2scan_gap_at_one_k_point_ev": 1.717, "largest_force_left_ev_angstrom": 0.244, "structure_from_learned_potential": {"lattice_angstrom": [[9.567, 5.524, 0.0], [-9.567, 5.524, 0.0], [0.0, 0.0, 47.345]], "sites_fractional": [["Ga", 0.9974, 0.5022, 0.5945], ["Ga", 0.1657, 0.833, 0.5893], ["Ga", 0.0007, 0.9938, 0.5958], ["Ga", 0.1606, 0.3284, 0.5935], ["Ga", 0.3279, 0.6629, 0.5813], ["Ga", 0.3367, 0.1722, 0.5912], ["Ga", 0.4967, 0.5058, 0.5932], ["Ga", 0.6741, 0.835, 0.5917], ["Ga", 0.5029, 0.9997, 0.5932], ["Ga", 0.6696, 0.3319, 0.5933], ["Ga", 0.8202, 0.656, 0.5927], ["Ga", 0.834, 0.1651, 0.5941], ["N", 0.1623, 0.6649, 0.5775], ["N", 0.3368, 0.0017, 0.5788], ["N", 0.1643, 0.1631, 0.5801], ["N", 0.3264, 0.4941, 0.5781], ["N", 0.4995, 0.8313, 0.5794], ["N", 0.5037, 0.3405, 0.5798], ["N", 0.6618, 0.666, 0.5779], ["N", 0.8389, 0.0017, 0.5794], ["N", 0.6661, 0.1626, 0.5795], ["N", 0.8322, 0.4975, 0.5785], ["N", 0.9938, 0.8262, 0.5796], ["N", 0.9982, 0.335, 0.5801], ["Ga", 0.1625, 0.6656, 0.5359], ["Ga", 0.3346, 0.0009, 0.5374], ["Ga", 0.1653, 0.1652, 0.5383], ["Ga", 0.3327, 0.4956, 0.5364], ["Ga", 0.5033, 0.8364, 0.5367], ["Ga", 0.5017, 0.3348, 0.5382], ["Ga", 0.6664, 0.6663, 0.5373], ["Ga", 0.8354, 0.0014, 0.5383], ["Ga", 0.6675, 0.1669, 0.5381], ["Ga", 0.8331, 0.4997, 0.5379], ["Ga", 0.9976, 0.8327, 0.5381], ["Ga", 0.9994, 0.3337, 0.5386], ["N", 0.0, 0.5, 0.5242], ["N", 0.1667, 0.8333, 0.5242], ["N", 0.0, 0.0, 0.5242], ["N", 0.1667, 0.3333, 0.5242], ["N", 0.3333, 0.6667, 0.5242], ["N", 0.3333, 0.1667, 0.5242], ["N", 0.5, 0.5, 0.5242], ["N", 0.6667, 0.8333, 0.5242], ["N", 0.5, 0.0, 0.5242], ["N", 0.6667, 0.3333, 0.5242], ["N", 0.8333, 0.6667, 0.5242], ["N", 0.8333, 0.1667, 0.5242], ["Ga", 0.0, 0.5, 0.4829], ["Ga", 0.1667, 0.8333, 0.4829], ["Ga", 0.0, 0.0, 0.4829], ["Ga", 0.1667, 0.3333, 0.4829], ["Ga", 0.3333, 0.6667, 0.4829], ["Ga", 0.3333, 0.1667, 0.4829], ["Ga", 0.5, 0.5, 0.4829], ["Ga", 0.6667, 0.8333, 0.4829], ["Ga", 0.5, 0.0, 0.4829], ["Ga", 0.6667, 0.3333, 0.4829], ["Ga", 0.8333, 0.6667, 0.4829], ["Ga", 0.8333, 0.1667, 0.4829], ["N", 0.1667, 0.6667, 0.4694], ["N", 0.3333, 1.0, 0.4694], ["N", 0.1667, 0.1667, 0.4694], ["N", 0.3333, 0.5, 0.4694], ["N", 0.5, 0.8333, 0.4694], ["N", 0.5, 0.3333, 0.4694], ["N", 0.6667, 0.6667, 0.4694], ["N", 0.8333, 1.0, 0.4694], ["N", 0.6667, 0.1667, 0.4694], ["N", 0.8333, 0.5, 0.4694], ["N", 0.0, 0.8333, 0.4694], ["N", 1.0, 0.3333, 0.4694], ["Ga", 0.1667, 0.6667, 0.428], ["Ga", 0.3333, 1.0, 0.428], ["Ga", 0.1667, 0.1667, 0.428], ["Ga", 0.3333, 0.5, 0.428], ["Ga", 0.5, 0.8333, 0.428], ["Ga", 0.5, 0.3333, 0.428], ["Ga", 0.6667, 0.6667, 0.428], ["Ga", 0.8333, 1.0, 0.428], ["Ga", 0.6667, 0.1667, 0.428], ["Ga", 0.8333, 0.5, 0.428], ["Ga", 0.0, 0.8333, 0.428], ["Ga", 1.0, 0.3333, 0.428], ["N", 0.0, 0.5, 0.4145], ["N", 0.1667, 0.8333, 0.4145], ["N", 0.0, 0.0, 0.4145], ["N", 0.1667, 0.3333, 0.4145], ["N", 0.3333, 0.6667, 0.4145], ["N", 0.3333, 0.1667, 0.4145], ["N", 0.5, 0.5, 0.4145], ["N", 0.6667, 0.8333, 0.4145], ["N", 0.5, 0.0, 0.4145], ["N", 0.6667, 0.3333, 0.4145], ["N", 0.8333, 0.6667, 0.4145], ["N", 0.8333, 0.1667, 0.4145], ["Ga", 0.0, 0.5, 0.3732], ["Ga", 0.1667, 0.8333, 0.3732], ["Ga", 0.0, 0.0, 0.3732], ["Ga", 0.1667, 0.3333, 0.3732], ["Ga", 0.3333, 0.6667, 0.3732], ["Ga", 0.3333, 0.1667, 0.3732], ["Ga", 0.5, 0.5, 0.3732], ["Ga", 0.6667, 0.8333, 0.3732], ["Ga", 0.5, 0.0, 0.3732], ["Ga", 0.6667, 0.3333, 0.3732], ["Ga", 0.8333, 0.6667, 0.3732], ["Ga", 0.8333, 0.1667, 0.3732], ["N", 0.1667, 0.6667, 0.3597], ["N", 0.3333, 1.0, 0.3597], ["N", 0.1667, 0.1667, 0.3597], ["N", 0.3333, 0.5, 0.3597], ["N", 0.5, 0.8333, 0.3597], ["N", 0.5, 0.3333, 0.3597], ["N", 0.6667, 0.6667, 0.3597], ["N", 0.8333, 1.0, 0.3597], ["N", 0.6667, 0.1667, 0.3597], ["N", 0.8333, 0.5, 0.3597], ["N", 0.0, 0.8333, 0.3597], ["N", 1.0, 0.3333, 0.3597], ["H", 0.3333, 1.0, 0.3381], ["H", 0.1667, 0.1667, 0.3381], ["H", 0.3333, 0.5, 0.3381], ["H", 0.5, 0.8333, 0.3381], ["H", 0.6667, 0.6667, 0.3381], ["H", 0.6667, 0.1667, 0.3381], ["H", 0.8333, 0.5, 0.3381], ["H", 0.0, 0.8333, 0.3381], ["H", 1.0, 0.3333, 0.3381], ["Ga", 0.0023, 0.5008, 0.9977], ["Ga", 0.167, 0.8323, 0.0006], ["Ga", 0.0017, 0.9984, 0.9985], ["Ga", 0.1663, 0.3351, 0.9986], ["Ga", 0.3331, 0.6675, 0.9987], ["Ga", 0.3375, 0.172, 0.0101], ["Ga", 0.5004, 0.5035, 0.998], ["Ga", 0.6717, 0.8359, 0.0093], ["Ga", 0.5024, 0.0084, 0.9993], ["Ga", 0.6713, 0.3355, 0.9978], ["Ga", 0.8396, 0.6707, 1.0], ["Ga", 0.8283, 0.1606, 0.0009], ["N", 0.1692, 0.6674, 0.0138], ["N", 0.3355, 0.0019, 0.0144], ["N", 0.1667, 0.1677, 0.0137], ["N", 0.3342, 0.5015, 0.0129], ["N", 0.503, 0.8394, 0.0125], ["N", 0.5057, 0.3395, 0.0138], ["N", 0.6685, 0.6663, 0.0143], ["N", 0.8406, 0.0005, 0.0155], ["N", 0.6663, 0.1701, 0.0139], ["N", 0.8358, 0.5013, 0.0128], ["N", 0.0023, 0.8356, 0.0139], ["N", 0.9974, 0.3305, 0.0126], ["Ga", 0.1662, 0.6657, 0.0546], ["Ga", 0.3332, 0.9976, 0.0561], ["Ga", 0.1638, 0.1669, 0.0556], ["Ga", 0.3333, 0.5, 0.0541], ["Ga", 0.4977, 0.8336, 0.0554], ["Ga", 0.5043, 0.3372, 0.0557], ["Ga", 0.6672, 0.6642, 0.0558], ["Ga", 0.8366, 0.0024, 0.0564], ["Ga", 0.6667, 0.1678, 0.0548], ["Ga", 0.8345, 0.4999, 0.0541], ["Ga", 0.0, 0.8336, 0.0548], ["Ga", 0.0, 0.334, 0.0541], ["N", 0.0, 0.5, 0.0684], ["N", 0.1667, 0.8333, 0.0684], ["N", 0.0, 0.0, 0.0684], ["N", 0.1667, 0.3333, 0.0684], ["N", 0.3333, 0.6667, 0.0684], ["N", 0.3333, 0.1667, 0.0684], ["N", 0.5, 0.5, 0.0684], ["N", 0.6667, 0.8333, 0.0684], ["N", 0.5, 0.0, 0.0684], ["N", 0.6667, 0.3333, 0.0684], ["N", 0.8333, 0.6667, 0.0684], ["N", 0.8333, 0.1667, 0.0684], ["Ga", 0.0, 0.5, 0.1097], ["Ga", 0.1667, 0.8333, 0.1097], ["Ga", 0.0, 0.0, 0.1097], ["Ga", 0.1667, 0.3333, 0.1097], ["Ga", 0.3333, 0.6667, 0.1097], ["Ga", 0.3333, 0.1667, 0.1097], ["Ga", 0.5, 0.5, 0.1097], ["Ga", 0.6667, 0.8333, 0.1097], ["Ga", 0.5, 0.0, 0.1097], ["Ga", 0.6667, 0.3333, 0.1097], ["Ga", 0.8333, 0.6667, 0.1097], ["Ga", 0.8333, 0.1667, 0.1097], ["N", 0.1667, 0.6667, 0.1232], ["N", 0.3333, 1.0, 0.1232], ["N", 0.1667, 0.1667, 0.1232], ["N", 0.3333, 0.5, 0.1232], ["N", 0.5, 0.8333, 0.1232], ["N", 0.5, 0.3333, 0.1232], ["N", 0.6667, 0.6667, 0.1232], ["N", 0.8333, 1.0, 0.1232], ["N", 0.6667, 0.1667, 0.1232], ["N", 0.8333, 0.5, 0.1232], ["N", 0.0, 0.8333, 0.1232], ["N", 1.0, 0.3333, 0.1232], ["Ga", 0.1667, 0.6667, 0.1646], ["Ga", 0.3333, 1.0, 0.1646], ["Ga", 0.1667, 0.1667, 0.1646], ["Ga", 0.3333, 0.5, 0.1646], ["Ga", 0.5, 0.8333, 0.1646], ["Ga", 0.5, 0.3333, 0.1646], ["Ga", 0.6667, 0.6667, 0.1646], ["Ga", 0.8333, 1.0, 0.1646], ["Ga", 0.6667, 0.1667, 0.1646], ["Ga", 0.8333, 0.5, 0.1646], ["Ga", 0.0, 0.8333, 0.1646], ["Ga", 1.0, 0.3333, 0.1646], ["N", 0.0, 0.5, 0.1781], ["N", 0.1667, 0.8333, 0.1781], ["N", 0.0, 0.0, 0.1781], ["N", 0.1667, 0.3333, 0.1781], ["N", 0.3333, 0.6667, 0.1781], ["N", 0.3333, 0.1667, 0.1781], ["N", 0.5, 0.5, 0.1781], ["N", 0.6667, 0.8333, 0.1781], ["N", 0.5, 0.0, 0.1781], ["N", 0.6667, 0.3333, 0.1781], ["N", 0.8333, 0.6667, 0.1781], ["N", 0.8333, 0.1667, 0.1781], ["Ga", 0.0, 0.5, 0.2194], ["Ga", 0.1667, 0.8333, 0.2194], ["Ga", 0.0, 0.0, 0.2194], ["Ga", 0.1667, 0.3333, 0.2194], ["Ga", 0.3333, 0.6667, 0.2194], ["Ga", 0.3333, 0.1667, 0.2194], ["Ga", 0.5, 0.5, 0.2194], ["Ga", 0.6667, 0.8333, 0.2194], ["Ga", 0.5, 0.0, 0.2194], ["Ga", 0.6667, 0.3333, 0.2194], ["Ga", 0.8333, 0.6667, 0.2194], ["Ga", 0.8333, 0.1667, 0.2194], ["N", 0.1667, 0.6667, 0.2329], ["N", 0.3333, 1.0, 0.2329], ["N", 0.1667, 0.1667, 0.2329], ["N", 0.3333, 0.5, 0.2329], ["N", 0.5, 0.8333, 0.2329], ["N", 0.5, 0.3333, 0.2329], ["N", 0.6667, 0.6667, 0.2329], ["N", 0.8333, 1.0, 0.2329], ["N", 0.6667, 0.1667, 0.2329], ["N", 0.8333, 0.5, 0.2329], ["N", 0.0, 0.8333, 0.2329], ["N", 1.0, 0.3333, 0.2329], ["H", 0.3333, 1.0, 0.2545], ["H", 0.1667, 0.1667, 0.2545], ["H", 0.3333, 0.5, 0.2545], ["H", 0.5, 0.8333, 0.2545], ["H", 0.6667, 0.6667, 0.2545], ["H", 0.6667, 0.1667, 0.2545], ["H", 0.8333, 0.5, 0.2545], ["H", 0.0, 0.8333, 0.2545], ["H", 1.0, 0.3333, 0.2545], ["N", 0.4057, 0.4686, 0.8826], ["O", 0.0239, 0.3494, 0.7833], ["La", 0.552, 0.0411, 0.6943], ["O", 0.7958, 0.9266, 0.9152], ["Ti", 0.327, 0.899, 0.7479], ["O", 0.3659, 0.2134, 0.8488], ["O", 0.4911, 0.0243, 0.9597], ["O", 0.4938, 0.4012, 0.7799], ["O", 0.1691, 0.9068, 0.7562], ["O", 0.3673, 0.5728, 0.7384], ["O", 0.4587, 0.1714, 0.9107], ["La", 0.8381, 0.9973, 0.6611], ["O", 0.9661, 0.0406, 0.8067], ["N", 0.8787, 0.7478, 0.8112], ["La", 0.6238, 0.9145, 0.7932], ["Ti", 0.8828, 0.8966, 0.8346], ["O", 0.0065, 0.537, 0.6324], ["Ti", 0.6727, 0.5761, 0.7879], ["O", 0.4673, 0.5274, 0.6311], ["La", 0.1789, 0.0734, 0.7071], ["O", 0.3296, 0.2865, 0.6799], ["O", 0.2005, 0.2908, 0.8133], ["La", 0.9818, 0.6473, 0.7276], ["N", 0.7608, 0.6302, 0.7543], ["O", 0.2293, 0.9571, 0.8219], ["O", 0.2806, 0.531, 0.679], ["La", 0.6146, 0.3641, 0.7331], ["O", 0.9863, 0.5113, 0.8262], ["O", 0.7622, 0.9387, 0.7524], ["La", 0.2023, 0.7431, 0.8105], ["O", 0.6842, 0.3254, 0.6315], ["La", 0.3055, 0.1661, 0.8013], ["La", 0.3415, 0.494, 0.9298], ["La", 0.1996, 0.2869, 0.8659], ["O", 0.0737, 0.4627, 0.7206], ["O", 0.4286, 0.7339, 0.906], ["Ti", 0.848, 0.5961, 0.8332], ["La", 0.7118, 0.0925, 0.8627], ["O", 0.1557, 0.178, 0.9095], ["Ti", 0.9624, 0.4563, 0.866], ["O", 0.7622, 0.4642, 0.8018], ["La", 0.1678, 0.6848, 0.9317], ["O", 0.9775, 0.2654, 0.8491], ["O", 0.9506, 0.6248, 0.8689], ["La", 0.6133, 0.705, 0.7261], ["O", 0.8352, 0.6734, 0.9609], ["O", 0.787, 0.1512, 0.8081], ["O", 0.3637, 0.1707, 0.6299], ["La", 0.3041, 0.9957, 0.8683], ["O", 0.7773, 0.6263, 0.6307], ["O", 0.6816, 0.1071, 0.9134], ["O", 0.5755, 0.825, 0.687], ["Ti", 0.9102, 0.4414, 0.7856], ["La", 0.3277, 0.5045, 0.7873], ["La", 0.9581, 0.167, 0.9333], ["O", 0.1585, 0.3246, 0.6323], ["O", 0.9834, 0.8537, 0.7041], ["La", 0.235, 0.0698, 0.9407], ["O", 0.0885, 0.1268, 0.7469], ["O", 0.4803, 0.9562, 0.8536], ["O", 0.9924, 0.9395, 0.8653], ["Ti", 0.5899, 0.1736, 0.9352], ["O", 0.2615, 0.7586, 0.7182], ["O", 0.7801, 0.0879, 0.9655], ["La", 0.4515, 0.7179, 0.6475], ["O", 0.0621, 0.2033, 0.6884], ["Ti", 0.2494, 0.5847, 0.7141], ["O", 0.9924, 0.9611, 0.6343], ["La", 0.9456, 0.898, 0.7656], ["O", 0.3145, 0.9918, 0.6791], ["O", 0.6211, 0.2707, 0.69], ["O", 0.6755, 0.561, 0.8439], ["Ti", 0.6835, 0.5167, 0.9462], ["La", 0.9403, 0.2165, 0.7342], ["Ti", 0.3335, 0.0033, 0.6421], ["O", 0.8215, 0.3721, 0.7514], ["O", 0.0287, 0.5158, 0.96], ["La", 0.8593, 0.3498, 0.6618], ["O", 0.6661, 0.8403, 0.6302], ["La", 0.5936, 0.8785, 0.9382], ["O", 0.595, 0.5187, 0.7034], ["Ti", 0.974, 0.2162, 0.8119], ["O", 0.0174, 0.0133, 0.96], ["O", 0.3554, 0.6873, 0.9604], ["O", 0.8365, 0.1595, 0.6328], ["Ti", 0.21, 0.3385, 0.6682], ["O", 0.7119, 0.5644, 0.9095], ["O", 0.3232, 0.6271, 0.8256], ["O", 0.1595, 0.8884, 0.9084], ["La", 0.489, 0.6949, 0.8614], ["O", 0.8862, 0.5471, 0.6873], ["N", 0.7146, 0.8858, 0.8414], ["La", 0.5677, 0.4153, 0.6577], ["O", 0.1804, 0.8537, 0.9628], ["O", 0.7891, 0.1405, 0.6958], ["La", 0.9075, 0.8053, 0.9064], ["O", 0.0421, 0.609, 0.7738], ["O", 0.5745, 0.6769, 0.7878], ["La", 0.9744, 0.7322, 0.6545], ["O", 0.4812, 0.9733, 0.6339], ["N", 0.3868, 0.8389, 0.7769], ["O", 0.0821, 0.4657, 0.8933], ["N", 0.6646, 0.3372, 0.9575], ["O", 0.1875, 0.8428, 0.6283], ["N", 0.5235, 0.5165, 0.9588], ["La", 0.5665, 0.3866, 0.8764], ["O", 0.7783, 0.3355, 0.8702], ["O", 0.1669, 0.3204, 0.9603], ["O", 0.4605, 0.0801, 0.7374]]}, "structure_after_r2scan": {"lattice_angstrom": [[9.567, 5.524, 0.0], [-9.567, 5.524, 0.0], [0.0, 0.0, 47.345]], "sites_fractional": [["Ga", 0.9969, 0.502, 0.5953], ["Ga", 0.167, 0.8344, 0.5898], ["Ga", 0.0005, 0.9945, 0.5958], ["Ga", 0.1609, 0.3287, 0.5931], ["Ga", 0.329, 0.663, 0.5819], ["Ga", 0.3366, 0.1718, 0.5917], ["Ga", 0.4973, 0.5066, 0.5939], ["Ga", 0.6734, 0.8347, 0.5923], ["Ga", 0.5031, 0.9996, 0.5926], ["Ga", 0.6685, 0.3326, 0.594], ["Ga", 0.8207, 0.657, 0.5924], ["Ga", 0.8347, 0.167, 0.5943], ["N", 0.1633, 0.6656, 0.578], ["N", 0.337, 0.0022, 0.5784], ["N", 0.1646, 0.1631, 0.5798], ["N", 0.3273, 0.4945, 0.5779], ["N", 0.5004, 0.8316, 0.5788], ["N", 0.503, 0.3408, 0.5799], ["N", 0.6617, 0.6666, 0.5779], ["N", 0.8383, 0.002, 0.5796], ["N", 0.6667, 0.1642, 0.5794], ["N", 0.8321, 0.4974, 0.5787], ["N", 0.9951, 0.827, 0.5795], ["N", 0.9988, 0.3362, 0.5799], ["Ga", 0.1624, 0.6657, 0.5365], ["Ga", 0.3346, 0.0011, 0.5376], ["Ga", 0.1655, 0.1651, 0.5385], ["Ga", 0.3328, 0.4958, 0.5367], ["Ga", 0.5033, 0.8363, 0.5369], ["Ga", 0.5017, 0.335, 0.5386], ["Ga", 0.6662, 0.6665, 0.5376], ["Ga", 0.8353, 0.0014, 0.5386], ["Ga", 0.6677, 0.1674, 0.5384], ["Ga", 0.8331, 0.4995, 0.5382], ["Ga", 0.9978, 0.8328, 0.5383], ["Ga", 0.9993, 0.3339, 0.5388], ["N", 0.0, 0.5, 0.5242], ["N", 0.1667, 0.8333, 0.5242], ["N", 0.0, 0.0, 0.5242], ["N", 0.1667, 0.3333, 0.5242], ["N", 0.3333, 0.6667, 0.5242], ["N", 0.3333, 0.1667, 0.5242], ["N", 0.5, 0.5, 0.5242], ["N", 0.6667, 0.8333, 0.5242], ["N", 0.5, 0.0, 0.5242], ["N", 0.6667, 0.3333, 0.5242], ["N", 0.8333, 0.6667, 0.5242], ["N", 0.8333, 0.1667, 0.5242], ["Ga", 0.0, 0.5, 0.4829], ["Ga", 0.1667, 0.8333, 0.4829], ["Ga", 0.0, 0.0, 0.4829], ["Ga", 0.1667, 0.3333, 0.4829], ["Ga", 0.3333, 0.6667, 0.4829], ["Ga", 0.3333, 0.1667, 0.4829], ["Ga", 0.5, 0.5, 0.4829], ["Ga", 0.6667, 0.8333, 0.4829], ["Ga", 0.5, 0.0, 0.4829], ["Ga", 0.6667, 0.3333, 0.4829], ["Ga", 0.8333, 0.6667, 0.4829], ["Ga", 0.8333, 0.1667, 0.4829], ["N", 0.1667, 0.6667, 0.4694], ["N", 0.3333, 1.0, 0.4694], ["N", 0.1667, 0.1667, 0.4694], ["N", 0.3333, 0.5, 0.4694], ["N", 0.5, 0.8333, 0.4694], ["N", 0.5, 0.3333, 0.4694], ["N", 0.6667, 0.6667, 0.4694], ["N", 0.8333, 1.0, 0.4694], ["N", 0.6667, 0.1667, 0.4694], ["N", 0.8333, 0.5, 0.4694], ["N", 0.0, 0.8333, 0.4694], ["N", 1.0, 0.3333, 0.4694], ["Ga", 0.1667, 0.6667, 0.428], ["Ga", 0.3333, 1.0, 0.428], ["Ga", 0.1667, 0.1667, 0.428], ["Ga", 0.3333, 0.5, 0.428], ["Ga", 0.5, 0.8333, 0.428], ["Ga", 0.5, 0.3333, 0.428], ["Ga", 0.6667, 0.6667, 0.428], ["Ga", 0.8333, 1.0, 0.428], ["Ga", 0.6667, 0.1667, 0.428], ["Ga", 0.8333, 0.5, 0.428], ["Ga", 0.0, 0.8333, 0.428], ["Ga", 1.0, 0.3333, 0.428], ["N", 0.0, 0.5, 0.4145], ["N", 0.1667, 0.8333, 0.4145], ["N", 0.0, 0.0, 0.4145], ["N", 0.1667, 0.3333, 0.4145], ["N", 0.3333, 0.6667, 0.4145], ["N", 0.3333, 0.1667, 0.4145], ["N", 0.5, 0.5, 0.4145], ["N", 0.6667, 0.8333, 0.4145], ["N", 0.5, 0.0, 0.4145], ["N", 0.6667, 0.3333, 0.4145], ["N", 0.8333, 0.6667, 0.4145], ["N", 0.8333, 0.1667, 0.4145], ["Ga", 0.0, 0.5, 0.3732], ["Ga", 0.1667, 0.8333, 0.3732], ["Ga", 0.0, 0.0, 0.3732], ["Ga", 0.1667, 0.3333, 0.3732], ["Ga", 0.3333, 0.6667, 0.3732], ["Ga", 0.3333, 0.1667, 0.3732], ["Ga", 0.5, 0.5, 0.3732], ["Ga", 0.6667, 0.8333, 0.3732], ["Ga", 0.5, 0.0, 0.3732], ["Ga", 0.6667, 0.3333, 0.3732], ["Ga", 0.8333, 0.6667, 0.3732], ["Ga", 0.8333, 0.1667, 0.3732], ["N", 0.1667, 0.6667, 0.3597], ["N", 0.3333, 1.0, 0.3597], ["N", 0.1667, 0.1667, 0.3597], ["N", 0.3333, 0.5, 0.3597], ["N", 0.5, 0.8333, 0.3597], ["N", 0.5, 0.3333, 0.3597], ["N", 0.6667, 0.6667, 0.3597], ["N", 0.8333, 1.0, 0.3597], ["N", 0.6667, 0.1667, 0.3597], ["N", 0.8333, 0.5, 0.3597], ["N", 0.0, 0.8333, 0.3597], ["N", 1.0, 0.3333, 0.3597], ["H", 0.3333, 1.0, 0.3381], ["H", 0.1667, 0.1667, 0.3381], ["H", 0.3333, 0.5, 0.3381], ["H", 0.5, 0.8333, 0.3381], ["H", 0.6667, 0.6667, 0.3381], ["H", 0.6667, 0.1667, 0.3381], ["H", 0.8333, 0.5, 0.3381], ["H", 0.0, 0.8333, 0.3381], ["H", 1.0, 0.3333, 0.3381], ["Ga", 1.0, 0.4976, 0.9972], ["Ga", 0.1653, 0.83, 0.0], ["Ga", 0.0021, 0.9975, 0.0005], ["Ga", 0.1643, 0.3316, 0.9978], ["Ga", 0.3319, 0.6668, 0.9988], ["Ga", 0.339, 0.173, 0.0093], ["Ga", 0.5007, 0.5077, 0.998], ["Ga", 0.678, 0.8522, 0.0036], ["Ga", 0.5, 0.0067, 0.9988], ["Ga", 0.6705, 0.3368, 0.9974], ["Ga", 0.837, 0.6711, 0.999], ["Ga", 0.8218, 0.1507, 0.002], ["N", 0.1667, 0.665, 0.0136], ["N", 0.3337, 0.0012, 0.0141], ["N", 0.1685, 0.1678, 0.014], ["N", 0.3309, 0.4993, 0.0128], ["N", 0.5013, 0.8392, 0.0125], ["N", 0.5062, 0.3417, 0.0137], ["N", 0.6697, 0.6763, 0.0127], ["N", 0.846, 0.0033, 0.0176], ["N", 0.6644, 0.1697, 0.0134], ["N", 0.8348, 0.5019, 0.0125], ["N", 0.0014, 0.8325, 0.014], ["N", 0.9934, 0.3252, 0.0119], ["Ga", 0.1661, 0.6655, 0.0542], ["Ga", 0.3331, 0.9975, 0.0556], ["Ga", 0.1642, 0.167, 0.0555], ["Ga", 0.3328, 0.4998, 0.0539], ["Ga", 0.4992, 0.8335, 0.0545], ["Ga", 0.5042, 0.3375, 0.0553], ["Ga", 0.6676, 0.6677, 0.0543], ["Ga", 0.8351, 0.0005, 0.0571], ["Ga", 0.6661, 0.1678, 0.0546], ["Ga", 0.8344, 0.5004, 0.0537], ["Ga", 0.9996, 0.8327, 0.0547], ["Ga", 0.9993, 0.3329, 0.0536], ["N", 0.0, 0.5, 0.0684], ["N", 0.1667, 0.8333, 0.0684], ["N", 0.0, 0.0, 0.0684], ["N", 0.1667, 0.3333, 0.0684], ["N", 0.3333, 0.6667, 0.0684], ["N", 0.3333, 0.1667, 0.0684], ["N", 0.5, 0.5, 0.0684], ["N", 0.6667, 0.8333, 0.0684], ["N", 0.5, 0.0, 0.0684], ["N", 0.6667, 0.3333, 0.0684], ["N", 0.8333, 0.6667, 0.0684], ["N", 0.8333, 0.1667, 0.0684], ["Ga", 0.0, 0.5, 0.1097], ["Ga", 0.1667, 0.8333, 0.1097], ["Ga", 0.0, 0.0, 0.1097], ["Ga", 0.1667, 0.3333, 0.1097], ["Ga", 0.3333, 0.6667, 0.1097], ["Ga", 0.3333, 0.1667, 0.1097], ["Ga", 0.5, 0.5, 0.1097], ["Ga", 0.6667, 0.8333, 0.1097], ["Ga", 0.5, 0.0, 0.1097], ["Ga", 0.6667, 0.3333, 0.1097], ["Ga", 0.8333, 0.6667, 0.1097], ["Ga", 0.8333, 0.1667, 0.1097], ["N", 0.1667, 0.6667, 0.1232], ["N", 0.3333, 1.0, 0.1232], ["N", 0.1667, 0.1667, 0.1232], ["N", 0.3333, 0.5, 0.1232], ["N", 0.5, 0.8333, 0.1232], ["N", 0.5, 0.3333, 0.1232], ["N", 0.6667, 0.6667, 0.1232], ["N", 0.8333, 1.0, 0.1232], ["N", 0.6667, 0.1667, 0.1232], ["N", 0.8333, 0.5, 0.1232], ["N", 0.0, 0.8333, 0.1232], ["N", 1.0, 0.3333, 0.1232], ["Ga", 0.1667, 0.6667, 0.1646], ["Ga", 0.3333, 1.0, 0.1646], ["Ga", 0.1667, 0.1667, 0.1646], ["Ga", 0.3333, 0.5, 0.1646], ["Ga", 0.5, 0.8333, 0.1646], ["Ga", 0.5, 0.3333, 0.1646], ["Ga", 0.6667, 0.6667, 0.1646], ["Ga", 0.8333, 1.0, 0.1646], ["Ga", 0.6667, 0.1667, 0.1646], ["Ga", 0.8333, 0.5, 0.1646], ["Ga", 0.0, 0.8333, 0.1646], ["Ga", 1.0, 0.3333, 0.1646], ["N", 0.0, 0.5, 0.1781], ["N", 0.1667, 0.8333, 0.1781], ["N", 0.0, 0.0, 0.1781], ["N", 0.1667, 0.3333, 0.1781], ["N", 0.3333, 0.6667, 0.1781], ["N", 0.3333, 0.1667, 0.1781], ["N", 0.5, 0.5, 0.1781], ["N", 0.6667, 0.8333, 0.1781], ["N", 0.5, 0.0, 0.1781], ["N", 0.6667, 0.3333, 0.1781], ["N", 0.8333, 0.6667, 0.1781], ["N", 0.8333, 0.1667, 0.1781], ["Ga", 0.0, 0.5, 0.2194], ["Ga", 0.1667, 0.8333, 0.2194], ["Ga", 0.0, 0.0, 0.2194], ["Ga", 0.1667, 0.3333, 0.2194], ["Ga", 0.3333, 0.6667, 0.2194], ["Ga", 0.3333, 0.1667, 0.2194], ["Ga", 0.5, 0.5, 0.2194], ["Ga", 0.6667, 0.8333, 0.2194], ["Ga", 0.5, 0.0, 0.2194], ["Ga", 0.6667, 0.3333, 0.2194], ["Ga", 0.8333, 0.6667, 0.2194], ["Ga", 0.8333, 0.1667, 0.2194], ["N", 0.1667, 0.6667, 0.2329], ["N", 0.3333, 1.0, 0.2329], ["N", 0.1667, 0.1667, 0.2329], ["N", 0.3333, 0.5, 0.2329], ["N", 0.5, 0.8333, 0.2329], ["N", 0.5, 0.3333, 0.2329], ["N", 0.6667, 0.6667, 0.2329], ["N", 0.8333, 1.0, 0.2329], ["N", 0.6667, 0.1667, 0.2329], ["N", 0.8333, 0.5, 0.2329], ["N", 0.0, 0.8333, 0.2329], ["N", 1.0, 0.3333, 0.2329], ["H", 0.3333, 1.0, 0.2545], ["H", 0.1667, 0.1667, 0.2545], ["H", 0.3333, 0.5, 0.2545], ["H", 0.5, 0.8333, 0.2545], ["H", 0.6667, 0.6667, 0.2545], ["H", 0.6667, 0.1667, 0.2545], ["H", 0.8333, 0.5, 0.2545], ["H", 0.0, 0.8333, 0.2545], ["H", 1.0, 0.3333, 0.2545], ["N", 0.3694, 0.4497, 0.882], ["O", 0.0032, 0.3289, 0.7818], ["La", 0.5473, 0.0415, 0.7018], ["O", 0.7679, 0.9141, 0.9131], ["Ti", 0.2859, 0.8886, 0.7459], ["O", 0.344, 0.1967, 0.8483], ["O", 0.4813, 0.0266, 0.9596], ["O", 0.4541, 0.3867, 0.7781], ["O", 0.1216, 0.8559, 0.7615], ["O", 0.3008, 0.5375, 0.7386], ["O", 0.44, 0.1657, 0.9105], ["La", 0.836, 0.0009, 0.6611], ["O", 0.9121, 0.018, 0.803], ["N", 0.8437, 0.7281, 0.8077], ["La", 0.6018, 0.9122, 0.7917], ["Ti", 0.8463, 0.8767, 0.8311], ["O", 0.0036, 0.5357, 0.6329], ["Ti", 0.6318, 0.5659, 0.7866], ["O", 0.4689, 0.5316, 0.6313], ["La", 0.1826, 0.0783, 0.7063], ["O", 0.3253, 0.2849, 0.6784], ["O", 0.1633, 0.2589, 0.8132], ["La", 0.9423, 0.6326, 0.7257], ["N", 0.7245, 0.6201, 0.7528], ["O", 0.2128, 0.9386, 0.8219], ["O", 0.2689, 0.5311, 0.6787], ["La", 0.5778, 0.3516, 0.7353], ["O", 0.9424, 0.491, 0.8239], ["O", 0.7322, 0.9372, 0.7495], ["La", 0.1531, 0.7247, 0.8037], ["O", 0.6782, 0.3259, 0.632], ["La", 0.2836, 0.1477, 0.7998], ["La", 0.3274, 0.4843, 0.9302], ["La", 0.168, 0.2547, 0.8653], ["O", 0.0226, 0.4481, 0.7123], ["O", 0.3818, 0.7162, 0.9056], ["Ti", 0.8036, 0.5677, 0.8274], ["La", 0.7026, 0.0779, 0.8646], ["O", 0.1019, 0.1332, 0.9086], ["Ti", 0.9191, 0.4457, 0.8638], ["O", 0.7245, 0.4399, 0.795], ["La", 0.1476, 0.6696, 0.9296], ["O", 0.9536, 0.2508, 0.8493], ["O", 0.8824, 0.6004, 0.8647], ["La", 0.5609, 0.6845, 0.7279], ["O", 0.8283, 0.6645, 0.9601], ["O", 0.7619, 0.1536, 0.8081], ["O", 0.3613, 0.1667, 0.6299], ["La", 0.2924, 0.9804, 0.8673], ["O", 0.7785, 0.6334, 0.63], ["O", 0.6822, 0.113, 0.9167], ["O", 0.5556, 0.8248, 0.6885], ["Ti", 0.862, 0.3976, 0.7831], ["La", 0.2849, 0.4784, 0.7869], ["La", 0.9296, 0.1352, 0.9358], ["O", 0.1606, 0.3247, 0.6313], ["O", 0.983, 0.8538, 0.7032], ["La", 0.2086, 0.0467, 0.9391], ["O", 0.0757, 0.1106, 0.7461], ["O", 0.469, 0.9383, 0.8583], ["O", 0.9646, 0.9334, 0.8607], ["Ti", 0.5754, 0.1741, 0.9347], ["O", 0.2179, 0.7415, 0.7169], ["O", 0.7379, 0.0186, 0.9711], ["La", 0.448, 0.7226, 0.6485], ["O", 0.0592, 0.2051, 0.6878], ["Ti", 0.2051, 0.5689, 0.7119], ["O", 0.9905, 0.9626, 0.634], ["La", 0.9123, 0.8848, 0.7617], ["O", 0.321, 0.9872, 0.6798], ["O", 0.6045, 0.2603, 0.6923], ["O", 0.6202, 0.5212, 0.8338], ["Ti", 0.6722, 0.5145, 0.9454], ["La", 0.929, 0.2082, 0.7328], ["Ti", 0.3402, 0.0039, 0.6428], ["O", 0.772, 0.3083, 0.7504], ["O", 0.0215, 0.4983, 0.9596], ["La", 0.8507, 0.3486, 0.6635], ["O", 0.6641, 0.8428, 0.6305], ["La", 0.561, 0.8669, 0.9361], ["O", 0.5573, 0.5056, 0.7053], ["Ti", 0.9476, 0.2017, 0.8114], ["O", 0.0019, 0.0027, 0.962], ["O", 0.3475, 0.6818, 0.9606], ["O", 0.8409, 0.1669, 0.6326], ["Ti", 0.2073, 0.3396, 0.6675], ["O", 0.6853, 0.557, 0.9084], ["O", 0.2837, 0.6203, 0.8221], ["O", 0.1305, 0.8646, 0.9059], ["La", 0.4393, 0.6832, 0.8597], ["O", 0.8418, 0.5435, 0.6841], ["N", 0.6773, 0.8598, 0.84], ["La", 0.5742, 0.4259, 0.6597], ["O", 0.1724, 0.845, 0.9622], ["O", 0.7805, 0.1355, 0.6941], ["La", 0.8845, 0.7954, 0.9003], ["O", 0.9943, 0.562, 0.7692], ["O", 0.5346, 0.6652, 0.7831], ["La", 0.9732, 0.7377, 0.6543], ["O", 0.4809, 0.9688, 0.6322], ["N", 0.3704, 0.8457, 0.7727], ["O", 0.0463, 0.4867, 0.8908], ["N", 0.6566, 0.3355, 0.9572], ["O", 0.1892, 0.8459, 0.6287], ["N", 0.5153, 0.5158, 0.9588], ["La", 0.5427, 0.3833, 0.874], ["O", 0.738, 0.3111, 0.869], ["O", 0.1597, 0.305, 0.9598], ["O", 0.3887, 0.0835, 0.7374]]}, "definitions": "The barrier for holes is the channel's valence edge less the insulator's, and that for electrons is the insulator's conduction edge less the channel's. By our own rule, the glass's valence edge passes over one filled level for every 20 anions, which in oxides usually puts it 0.2 to 0.7 eV under the highest, and with nitrogen can put it further. Its conduction edge passes over up to as many empty levels that are spread over fewer than ten atoms.", "run_times": ["r²SCAN and HSE06 on the channel's crystal (4 atoms): 11 s on 16 vCPUs (Intel Xeon).", "melt, quench and vibrations of the glass with PET-MAD, 6 runs (95 atoms): 1,873 to 1,937 s each on 4 vCPUs (AMD EPYC).", "r²SCAN relaxation of the glass in the DFT code, 6 runs (95 atoms): 375 to 842 s each on 16 vCPUs (Intel Xeon).", "levels of the glass in the DFT code, once with HSE06 and twice with dielectric-dependent PBE0, 6 runs (95 atoms): 301 to 638 s each on 16 vCPUs (AMD EPYC, Intel Xeon).", "melt and quench of the insulator on the channel with PET-MAD, 10 runs (277 atoms): 719 to 3,154 s each on 16 vCPUs (AMD EPYC, Intel Xeon).", "r²SCAN relaxation of the stack in the DFT code, 10 runs (367 atoms): 475 to 1,443 s each on 16 vCPUs (AMD EPYC, Intel Xeon)."]}